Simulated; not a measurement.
{"formula": "CsCuMnBr6", "space_group": "P1", "property": "magnetic ground state among collinear orders", "method": {"name": "r²SCAN+U+rVV10 (U = 1.7 eV on Mn)", "program": "dft", "known_error": "On oxides and halides with a U in our tests, it told rightly whether a magnet has a net moment or is an antiferromagnet in 158 of 184, missed measured ordered moments by 0.3 μB on average, and gave an order to 10 of 11 that really have none. Its competing phases and elements may have used any of our builds. Put on one zero, their energies agreed within 0.13 meV per atom in nine of ten, but about one magnetic run in fifty ended in another state."}, "notes": ["The moments are spins alone, and a site's is that within a sphere whose radius is about 0.4 of its atom's shortest bond.", "A label such as Br1 counts that element's sites, in the structure's order.", "r²SCAN binds monovalent Cu in halides too weakly against divalent Cu and the metal, by 0.3 to 0.5 eV for each Cu atom in our tests against measurement. So it makes the real CuCl, CuBr and CuI unstable, and halides with less Cu too stable."], "caution": "Some of these results are doubtful; see the notes after them.", "structure": {"cell": {"a": 6.41, "b": 6.712, "c": 6.644, "alpha": 93.96, "beta": 102.14, "gamma": 103.99}, "sites": [["Cs", "1a", 0, 0, 0], ["Cu", "1a", 0.8694, 0.4314, 0.2782], ["Mn", "1a", 0.4617, 0.5363, 0.5449], ["Br", "1a", 0.208, 0.5807, 0.1783], ["Br", "1a", 0.5455, 0.223, 0.3771], ["Br", "1a", 0.4151, 0.8345, 0.7419], ["Br", "1a", 0.6593, 0.4038, -0.0789], ["Br", "1a", 0.8001, 0.7553, 0.4686], ["Br", "1a", 1.1013, 0.312, 0.577]], "relaxed_in": "r²SCAN+U+rVV10 (U = 1.7 eV on Mn)", "starting_structure": "a calculated one from the Alexandria database"}, "values": {"magnetic_order": "antiferromagnetic", "kind_of_order_is_decided_in_this_method": false, "net_moment_μB_per_formula_unit": 0.0, "site_moments_μB": {"Cu": [0.46, -0.46], "Mn": [3.96, -3.96], "Br1": [0.13, -0.13], "Br2": [0.12, -0.12], "Br3": [0.07, -0.07], "Br4": [0.08, -0.08], "Br5": [0.06, -0.06]}, "list_of_orders": [{"order": "the ground state's order (spins opposed in all of the Cu–Mn pairs at 3.62 Å, none at 3.71 Å, all at 5.20 Å and all at 6.47 Å)", "energy_meV_per_magnetic_atom": -39}, {"order": "Cu opposed to Mn (spins opposed in all of the Cu–Mn pairs at 3.62 Å, all at 3.71 Å, all at 5.20 Å and all at 6.47 Å)", "energy_meV_per_magnetic_atom": -39}, {"order": "spins opposed in none of the Cu–Mn pairs at 3.62 Å, none at 3.71 Å, all at 5.20 Å and none at 6.47 Å", "energy_meV_per_magnetic_atom": -38}, {"order": "spins opposed in all of the Cu–Mn pairs at 3.62 Å, all at 3.71 Å, all at 5.20 Å and none at 6.47 Å", "energy_meV_per_magnetic_atom": -36}, {"order": "parallel spins", "energy_meV_per_magnetic_atom": 0}]}, "ground_state": {"method": "r²SCAN+U+rVV10", "program": "dft", "energy_above_hull_meV_per_atom": 77}, "notes_on_the_results": {"notes": ["By their coarse meshes of k-points, the list's energies can be several meV off.", "The crystal's relaxation moved far from the starting structure.", "The magnetic order is undecided, since the lowest states are too close to rank with confidence. One of them has a net moment of 3.0 μB per formula unit, and the values are for another. Spins are opposed in all of the Cu–Mn pairs at 3.62 Å and in none at 3.71 Å. The spins form alternating (1 0 −2) layers, 3.2 Å apart. The pairs that Br bridges at over 140° are Cu–Br–Mn at 5.20 Å (158°), all opposed.", "This is the lowest state found from 32 collinear starts. The list's distances and energies, per Cu or Mn atom, are from rougher runs with fewer k-points, on one structure close to the final one. With the two compared states relaxed and with the full k-points, this state lies 27 meV per Cu or Mn atom below parallel spins. The gap depends on the order: in r²SCAN+U+rVV10 and on the same k-points, another state, with a net moment of 3.0 μB per formula unit, has a gap that is 0.14 eV narrower. The list leaves out further states, from −32 up.", "The electrons with a U may settle in several states, and this is the lowest that a search found in this cell.", "The crystal has moments on Cu, which has no U, and in our tests on such compounds the gap in r²SCAN+U+rVV10 was typically a third of HSE06's."]}}